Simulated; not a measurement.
{"formula": "CsLiCoBr4", "space_group": "P2_1/m", "property": "electric field gradients and quadrupole couplings", "method": {"name": "r²SCAN+U+rVV10 (U = 2.3 eV on Co)", "program": "dft", "known_error": "In our tests on 74 crystals, none a known magnet or with a U, 83 quadrupole couplings lay typically 10% from the measured ones, but small ones can be far off, and in four salts with nearly degenerate d orbitals Fe's Mössbauer splittings were mostly 1.6 to 3 times too large."}, "notes": ["The gradients are for atoms at rest. Vzz is the tensor's principal value of largest size. A coupling is the size of eQVzz/h, for the isotope's tabulated quadrupole moment Q (Stone, IAEA, INDC(NDS)-0833, 2021). A site's number counts its element's sites in the structure's order.", "The gradients are those of the magnetic state, whose order, uneven filling of the orbitals or slight distortion can give a site a gradient or an asymmetry that the structure's symmetry forbids. Where it makes a site's atoms differ, the largest is given. An NQR line leaves out the hyperfine field of that order, which would split it.", "The remaining notes are on the crystal's structure and ground state.", "In our tests on five chlorides and bromides, the gap in r²SCAN with a U was up to 1.5 eV too narrow.", "r²SCAN+U+rVV10 can choose the wrong magnetic order, or give one to a crystal that really has none."], "caution": "Some of these results are doubtful; see the notes after them.", "structure": {"cell": {"a": 6.184, "b": 7.445, "c": 9.725, "beta": 106.35}, "sites": [["Cs", "2e", 0.2255, 0.25, 0.396], ["Li", "2e", 0.6224, 0.25, 1.0004], ["Co", "2e", 0.1279, 0.25, 0.8005], ["Br", "2e", 0.0331, 0.25, 1.0216], ["Br", "2e", 0.8105, 0.25, 0.5921], ["Br", "4f", 0.3811, 0.0015, 0.7963]], "relaxed_in": "r²SCAN+U+rVV10 (U = 2.3 eV on Co)", "starting_structure": "a calculated one from the Alexandria database"}, "values": {"sites": {"Cs": {"Vzz_1e21_V_per_m2": -1.32, "asymmetry": 0.1, "isotope": "133Cs", "quadrupole_coupling_size_MHz": 0.11, "highest_NQR_line_MHz": 0.023}, "Li": {"Vzz_1e21_V_per_m2": -0.011, "asymmetry": 0.79, "isotope": "7Li", "quadrupole_coupling_size_MHz": 0.011, "highest_NQR_line_MHz": 0.006}, "Co": {"Vzz_1e21_V_per_m2": 0.65, "asymmetry": 0.97, "isotope": "59Co", "quadrupole_coupling_size_MHz": 6.65, "highest_NQR_line_MHz": 1.28}, "Br1": {"Vzz_1e21_V_per_m2": 21.1, "asymmetry": 0.7, "Vzz_axis": "towards a neighbouring Co", "isotope": "79Br", "quadrupole_coupling_size_MHz": 158, "highest_NQR_line_MHz": 84.9}, "Br2": {"Vzz_1e21_V_per_m2": 18.8, "asymmetry": 0.16, "Vzz_axis": "towards a neighbouring Co", "isotope": "79Br", "quadrupole_coupling_size_MHz": 141, "highest_NQR_line_MHz": 70.7}, "Br3": {"Vzz_1e21_V_per_m2": 16.1, "asymmetry": 0.22, "Vzz_axis": "towards a neighbouring Co", "isotope": "79Br", "quadrupole_coupling_size_MHz": 120, "highest_NQR_line_MHz": 60.4}}}, "ground_state": {"method": "r²SCAN+U+rVV10", "program": "dft", "energy_above_hull_meV_per_atom": 43, "magnetic_order": "antiferromagnetic"}, "notes_on_the_results": {"notes": ["By Löwdin's projections, Br1's p orbital along the axis of Vzz holds 1.75 electrons, and the two across it 1.92 each on average; Br2's p orbital along the axis of Vzz holds 1.74 electrons, and the two across it 1.87 each on average; Br3's p orbital along the axis of Vzz holds 1.77 electrons, and the two across it 1.90 each on average. These counts move charge from anions to cations, so they compare only between sites with like neighbours, and to about 0.03 electron. In our tests an imbalance of under 0.2 electron followed the gradient poorly.", "Where the asymmetry is near 1, Vzz's sign and axis say little.", "The remaining notes are on the crystal's structure and ground state.", "The electrons with a U may settle in several states, and this is the lowest that a search found in this cell."]}, "run_times": {"this_property": ["r²SCAN+U+rVV10 single point with electric field gradients (28 atoms, 48 k-points, spin-polarised): 37 s on 16 vCPUs (AMD EPYC).", "r²SCAN+U+rVV10 single point (28 atoms, 48 k-points, spin-polarised): 1.9 min on 16 vCPUs (Intel Xeon).", "Together these used 40 vCPU-minutes."]}}